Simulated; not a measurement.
{"formula": "Cd3ZnS4", "space_group": "P-43m", "property": "pair of antisites", "of": {"defect": "Cd and Zn on each other's sites", "charge": 0}, "method": {"name": "r²SCAN supercell, relaxed in a fixed cell", "program": "dft", "known_error": "It wasn't checked against measurement; in our tests larger cells changed it by up to 0.52 eV, and may change it by more where the two atoms aren't neighbours or leave their sites."}, "notes": ["Two nearby atoms of unlike elements, from among Cd and Zn, were exchanged in a supercell of 64 atoms that repeats every 11.5 Å, and all atoms were relaxed in the fixed cell.", "Only the neutral defect was calculated, though in a crystal with a gap a charged one may cost less.", "The remaining notes are on the crystal's structure and ground state.", "The gap in r²SCAN is typically 20 to 30% too narrow, by our tests."], "values": {"energy_to_exchange_two_nearby_atoms_eV": -0.01}, "structure": {"cell": {"a": 5.753}, "sites": [["Cd", "3c", 0, 0.5, 0.5], ["Zn", "1a", 0, 0, 0], ["S", "4e", 0.2365, 0.2365, 0.2365]], "relaxed_in": "r²SCAN", "starting_structure": "a calculated one from the Materials Project"}, "ground_state": {"method": "r²SCAN", "program": "dft", "energy_above_hull_meV_per_atom": 13, "magnetic_order": "none"}, "notes_on_the_results": {"notes": ["The pair is Cd–Zn (4.07 Å), whose exchange takes −0.01 eV. Since that is below zero, the crystal is lower with some atoms exchanged than in this order.", "The mean distance to the atoms that were nearest to each site goes from 2.54 to 2.36 Å with Zn on Cd's site (4 S) and from 2.36 to 2.54 Å with Cd on Zn's site (4 S).", "The crystal's gap in r²SCAN is 1.74 eV, and the swap leaves no level deep in it, and no free electrons or holes.", "A learned potential (PET-OMat) gave DFT its first guess, and found no other low minimum by pushing the atoms around this pair, leaving aside any in which it goes back."]}, "run_times": {"this_property": ["The learned potential PET-OMat, relaxations of a supercell with an antisite pair (64 atoms, 1 defect position): 23 s on 16 vCPUs (Intel Xeon).", "r²SCAN relaxation in a fixed cell, 2 runs (64 atoms, 4 k-points): 18 s (3 steps) and 23 s (4 steps) on 16 vCPUs (AMD EPYC).", "r²SCAN single point, 3 runs (64 atoms): from 26 s (4 k-points, spin-polarised) to 54 s (3×3×3 k-mesh) on 16 vCPUs (AMD EPYC), summing to 1.8 min.", "r²SCAN single point, 2 runs (8 atoms): 5 s (32 k-points) and 10 s (6×6×6 k-mesh) on 4 vCPUs (AMD EPYC).", "Together these used 47 vCPU-minutes.", "Its runs, timed or not, include those on the perfect crystal."]}}